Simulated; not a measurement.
{"formula": "Ca2(O2)Br3", "space_group": "C2/m", "property": "altermagnetism and spin splitting", "method": {"name": "r²SCAN+rVV10", "program": "dft", "known_error": "Its classing of a given order agreed with a second analysis for all 137 antiferromagnets in our tests, so it is as sure as the calculated order and structure."}, "notes": ["The remaining notes are on the crystal's structure and ground state.", "Where the moments lie on non-metals, the gap in r²SCAN+rVV10 can be far narrower than a hybrid functional's.", "r²SCAN+rVV10 can choose the wrong magnetic order, or give one to a crystal that really has none."], "structure": {"cell": {"a": 12.901, "b": 4.291, "c": 5.929, "beta": 93.4}, "sites": [["Ca", "4i", 0.3739, 0, 0.7276], ["O", "4g", 0, 0.3437, 0], ["Br", "2c", 0, 0, 0.5], ["Br", "4i", 0.2758, 0, 0.2475]], "relaxed_in": "r²SCAN+rVV10", "starting_structure": "a calculated one from the Alexandria database"}, "values": {"is_altermagnet": false, "largest_spin_moment_within_a_sphere_μB": 0.32}, "ground_state": {"method": "r²SCAN+rVV10", "program": "dft", "energy_above_hull_meV_per_atom": 53, "magnetic_order": "antiferromagnetic"}, "notes_on_the_results": {"notes": ["In the calculated order, spins are parallel out to 5.63 Å, and opposed in all of the O–O pairs at 5.93 Å and in all at 6.08 Å. The real crystal's pattern can be another.", "It isn't an altermagnet, since a translation takes one spin's atoms to the other's, which makes the two spins' bands the same at every k-point. None of the orders that were searched is one.", "The remaining notes are on the crystal's structure and ground state.", "The crystal's relaxation began in space group P-1 with 7 atoms in the primitive cell, and ended within 0.03 Å of the higher symmetry of space group C2/m."]}}